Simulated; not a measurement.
{"formula": "SrYF5", "space_group": "C2/c", "property": "large polarons", "method": {"name": "r²SCAN, by Fröhlich's model and Feynman's solution of it, from the band masses, the Born charges and the vibrations at Γ", "program": "dft", "known_error": "In our tests on six simple semiconductors and halides, the electrons' coupling lay within 20% of the value that follows from measurements in five (listed by Devreese, arXiv:cond-mat/0004497) and was half of it in CuCl (whose measured phonon we took from memory), and holes, edges of d or f bands and compounds of Pb, Bi or Po weren't tested."}, "notes": ["Masses are in electron masses, at the polar phonons' energy from each band edge, and α is the Fröhlich coupling. The model leaves out short-range forces, which can trap a carrier whatever its α.", "Here k is in the reciprocal vectors of the cell that is given.", "The remaining notes are on the crystal's structure and ground state.", "The gap of a halide in r²SCAN is typically 25 to 35% too narrow, by our tests."], "structure": {"cell": {"a": 4.289, "b": 15.66, "c": 5.673, "beta": 93.2}, "sites": [["Sr", "4e", 0, 0.1766, 0.25], ["Y", "4e", 0, 0.4239, 0.25], ["F", "4e", 0, 0.8757, 0.25], ["F", "8f", 0.0081, 0.3106, 0.0007], ["F", "8f", 0.2354, 0.4617, 0.6028]], "relaxed_in": "r²SCAN", "starting_structure": "a calculated one, made by putting other elements into a structure from the Materials Project or the Crystallography Open Database and relaxing it with the learned potential PET-OMat"}, "values": {"electron_frohlich_coupling": 7.02, "electron_polaron_binding_meV": null, "electron_polaron_mass_m_e": null, "hole_frohlich_coupling": 12.0, "hole_polaron_binding_meV": null, "hole_polaron_mass_m_e": null, "mean_longitudinal_polar_phonon_meV": 39}, "ground_state": {"method": "r²SCAN", "program": "dft", "energy_above_hull_meV_per_atom": 16, "magnetic_order": "none"}, "notes_on_the_results": {"notes": ["ε∞ is 2.37 and ε₀ is 16.1, and 1/ε∞ − 1/ε₀, as a mean over directions, is 0.347. The longitudinal polar modes that screen most lie between 9 and 62 meV. One mean stands for them only roughly.", "Electrons, at Γ: the conductivity mass is 1.0, and α uses ⟨√m⟩² = 1.0. Summed over the polar modes, α is 7.02, and with a mean phonon of 39 meV the length √(ħ/2mω) is 9.9 Å. The polaron is bound by 315 meV, and its mass is 15. The polaron's binding and mass count as no value, since so strongly coupled a carrier may well trap itself and hop, which a large polaron's model doesn't describe.", "Holes, at Γ: the conductivity mass is 2.7, and α uses ⟨√m⟩² = 3.0. Summed over the polar modes, α is 12.01, and with a mean phonon of 39 meV the length √(ħ/2mω) is 5.7 Å. The polaron is bound by 707 meV, and its mass is 1300. With the band's anisotropy, the coupling is taken to add to the polaron's mass as α = 13.43 would in a round band. By direction and band, the masses run from about 1.4 to 5.0 or more, so one mass stands for them only roughly. The polaron's binding and mass count as no value, since so strongly coupled a carrier may well trap itself and hop, which a large polaron's model doesn't describe. Another valley at a point near k = (0.51, 0, 0.05), 0.12 eV further from the gap, is left out."]}, "run_times": {"this_property": ["r²SCAN DFPT Γ-point phonons, permittivity and Born charges with their ground state (14 atoms, 48 k-points, further k-points of its own for the field's response): 29 s on 16 vCPUs (AMD EPYC).", "r²SCAN single point with band energies (14 atoms, 48 k-points, bands at 105 k-points): 8 s on 16 vCPUs (AMD EPYC).", "r²SCAN single point with band energies, 6 runs (14 atoms, 48 k-points): from 9 s (bands at 5 k-points) to 11 s (bands at 25 k-points) on 4 vCPUs (AMD EPYC), summing to 61 s.", "Together these used 14 vCPU-minutes."]}}